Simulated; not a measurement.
{"title": "On β-ZrF₄(100), one Zr atom takes 3 hfac in exchange for the surface's halide", "sort": "ligand exchange", "process": "A model of a step in thermal atomic layer etching. Materials and reagents are varied systematically, so this pair needn't be a known or workable etch.", "surface": "β-ZrF₄(100). The reacting atom is one of the top Zr atoms, chosen for its low coordination. It starts with 6 F as neighbours, of which 1 F is terminal.", "notation": "Each energy is that of its equation's right side less the left, so it's negative where energy is released. What isn't in square brackets is a gas. hfac is hexafluoroacetylacetonate.", "series": [{"series": "On fluorides and fluorinated surfaces, a metal atom takes 3 hfac in exchange for the surface's halide", "what_changes": "the surface", "here": "β-ZrF₄(100)"}, {"series": "On surfaces of ZrF₄, a metal atom takes 3 hfac in exchange for the surface's halide", "what_changes": "the face or the site", "here": "β-ZrF₄(100)"}, {"series": "On β-ZrF₄(100), one Zr atom takes 3 of an anionic ligand in exchange for the surface's halide", "what_changes": "the ligand", "here": "hfac"}, {"series": "On β-ZrF₄(100), one Zr atom takes one hfac after another", "what_changes": "their number", "here": 3}], "method": {"slab": "The slab was cut from the crystal, at r²SCAN+rVV10's lattice, as a stoichiometric and nonpolar one whose ending the learned potential PET-MAD chose. Both its sides were relaxed in r²SCAN+rVV10 before its lowest atoms were held. For this record DFT relaxed all but the 54 held atoms of the slab's 160 (Zr₃₂F₁₂₈), in a periodic cell of 12.59 by 12.59 Å at 75° (1.54 nm²) that is 32.5 Å high.", "dft": "Plane-wave PAW DFT in our DFT code, with a cutoff of 570 eV (around which the plane waves fade out), the Γ point alone, Gaussian smearing of 0.02 eV and a dipole correction. Each gas is one molecule in a box, at the same cutoff. Structures were converged on r²SCAN+rVV10's own forces, to 0.03 eV/Å unless a doubt says otherwise, by our optimiser, in which a learned potential only chooses the next point. Each energy is then a single point with a search for lower electronic states, magnetic ones included. The values in HSE06-D3(BJ), rev-vdW-DF2, RPBE and ωB97M-V are such single points on r²SCAN+rVV10's structures, and not those methods' own minima or saddles. RPBE has no dispersion term, so can put a state that dispersion binds, as it does a large adsorbed molecule, far too high.", "search": "Each changed surface was searched with the potential PET-MAD-S 1.6, learned from r²SCAN without spin, with D3(BJ) added, in 432 to 480 relaxations from random starts, short hot dynamics, ligands placed anew and hops of anions. Only forms in which every ligand is whole and bonded to the reacting atom, and no other metal atom has moved by over 1.6 Å, were counted. Those counts include a deeper search, from new starts and with more moves of anions, for the surface with 2 hfac on its Zr atom and 2 F fewer, the surface with 3 hfac on its Zr atom and 3 F fewer and the surface without its Zr atom and 4 F. For the surface with 2 hfac on its Zr atom and 2 F fewer, DFT also relaxed a form that was found from another start, or on the matching slab of Hf. For the surface with 3 hfac on its Zr atom and 3 F fewer, DFT also relaxed a form that was found from another start, or on the matching slab of Hf. The vacancy was also searched without the limit on moves, which gained 0.1 eV at most. Molecules' shapes and spins were searched with the learned potential OrbMol-v2. DFT relaxed the lowest one or few of each, and its own lowest is given. A lower form may exist.", "crystal": "The bulk crystal is ZrF₄ in the space group C2/c, relaxed in r²SCAN+rVV10, with a 3×3×4 mesh of k-points."}, "known_errors": ["This sort missed our check against the temperatures at which chlorosilanes and TiCl₄ begin to etch fluoride powders, which tests only an order. Over 17 cases, the energy of an atom's whole removal from one flat face in r²SCAN+rVV10 put 28 of 38 like pairs (74%) in the measured order, where the mark was 75% and chance gives 50%. Those cases rest on seven slabs, and no other ligand or sort of surface was tested.", "A search with twice the effort and another seed led DFT to a form of one of the changed surfaces over 0.1 eV lower in 11 of 46 repeated cases (by up to 1.33 eV). Those repeats were made without any deeper search. On halides, slabs with 1.5 to 2.1 times the atoms changed 12 cases' energies by 0.076 eV on average (2.1% of their mean size), and by at most 0.22. VASP, on the same structures and where it found the same total moments, changed 26 cases' energies by 0.035 eV on average (1.3% of their mean size), and by at most 0.18. A finer k-mesh changed 24 cases' energies by 0.007 eV on average (0.2% of their mean size), and by at most 0.08.", "With two or more ligands on the atom, one search alone can miss a far lower form. ", "Molecules and crystals passed our check of the changes between like cases, against measured or tabulated enthalpies, which include the vibrations that these energies lack. r²SCAN+rVV10's mean errors, with their shares of the enthalpies' mean size, were 0.17 eV (5%) for 19 sublimations of halides, 0.10 eV (9%) for 13 gaseous dimers and adducts, 0.31 eV (33%) for 9 gas reactions that each exchange two to four F for Cl (half of it from InF₃ alone) and 0.33 eV (35%) for 4 reactions that form gaseous acetylacetonates. In the first two groups its values mostly lie above the enthalpies. On r²SCAN+rVV10's structures the four shares were 4, 8, 50 and 52% in HSE06-D3(BJ); 11, 10, 39 and 46% in rev-vdW-DF2; 43, 42, 41 and 53% in RPBE; 4, 5, 35 and 24% in ωB97M-V.", "Energies are electronic ones, extrapolated to no smearing, with no zero-point, thermal or entropy terms and no spin–orbit coupling. They hold for this slab and coverage, and the slab's size wasn't varied for this case.", "These are differences between minima. No barrier was calculated, nor any decomposition of the ligands, and each gas is the one written molecule, though some would condense or form larger ones."], "doubts": ["Some of these results are doubtful; see the notes after them."], "values": [{"quantity": "energy to take up the last ligand from its acid", "definition": "[the surface with 2 hfac on its Zr atom and 2 F fewer] + Hhfac → [the surface with 3 hfac on its Zr atom and 3 F fewer] + HF", "eV": {"r²SCAN+rVV10": 0.37, "HSE06-D3(BJ)": 0.79, "rev-vdW-DF2": 0.83, "ωB97M-V": 0.36}}, {"quantity": "energy for the atom to leave with its ligands", "definition": "[the surface with 3 hfac on its Zr atom and 3 F fewer] → [the surface without its Zr atom and 4 F] + ZrF(hfac)₃", "eV": {"r²SCAN+rVV10": 3.3, "HSE06-D3(BJ)": 2.34, "rev-vdW-DF2": 1.71, "ωB97M-V": 3.32}}, {"quantity": "energy for the atom to leave as its plain halide", "definition": "[the starting surface] → [the surface without its Zr atom and 4 F] + ZrF₄", "eV": {"r²SCAN+rVV10": 3.45, "HSE06-D3(BJ)": 3.1, "rev-vdW-DF2": 2.56, "RPBE": 0.65, "ωB97M-V": 3.49}, "agreement": "The 4 methods with dispersion agree on the sign, and span 0.93 eV, or 27% of r²SCAN+rVV10's value. RPBE, without dispersion, has the same sign as r²SCAN+rVV10."}, {"quantity": "energy of the whole removal from this site", "definition": "[the starting surface] + 3 Hhfac → [the surface without its Zr atom and 4 F] + ZrF(hfac)₃ + 3 HF", "eV": {"r²SCAN+rVV10": 2.94, "HSE06-D3(BJ)": 2.72, "rev-vdW-DF2": 2.37, "RPBE": 1.54, "ωB97M-V": 2.85}, "agreement": "The 4 methods with dispersion agree on the sign, and span 0.57 eV, or 19% of r²SCAN+rVV10's value. RPBE, without dispersion, has the same sign as r²SCAN+rVV10."}, {"quantity": "energy of the whole removal from the bulk crystal", "definition": "[one Zr atom's share of the bulk crystal] + 3 Hhfac → ZrF(hfac)₃ + 3 HF", "eV": {"r²SCAN+rVV10": 2.08, "HSE06-D3(BJ)": 1.91, "rev-vdW-DF2": 1.7, "RPBE": 1.27, "ωB97M-V": 1.98}, "agreement": "The 4 methods with dispersion agree on the sign, and span 0.38 eV, or 18% of r²SCAN+rVV10's value. RPBE, without dispersion, has the same sign as r²SCAN+rVV10."}], "notes": ["In the search for the surface with 3 hfac on its Zr atom and 3 F fewer, the learned potential met a form 0.31 eV below the given one, in which a ligand was no longer bonded to the reacting atom, and which DFT didn't calculate. That form was passed over, so the state may be metastable."], "states": {"about": "All of these are r²SCAN+rVV10's, unless a key names another method. An atom's number is its place in the cell, and a bonded neighbour is any atom within about 1.3 times the sum of the covalent radii. A slab's gap and edges are those of the whole thin slab at its k-points, surface states and underside included, so they aren't the material's own. Where a molecule has no bound empty level, its LUMO is a state of its box. The dipole is the whole cell's, and is positive where its positive end is on top. Numbers differ from state to state. Positions are those of the reacting atom, its ligands and their bonded neighbours, or of the atoms around a vacancy, with the vacuum along +z.", "each": [{"state": "the starting surface", "formula": "Zr₃₂F₁₂₈", "bonded_neighbours_Å": {"Zr25": "F143 1.87, F133 2.02, F110 2.03, F119 2.04, F124 2.05, F116 2.12"}, "bonds_that_tie_it_to_the_surface_Å": {"Zr25": [2.02, 2.03, 2.04, 2.05, 2.12]}, "bader_charges_e": {"Zr25": 2.88}, "gap_eV": {"r²SCAN+rVV10": 5.56, "HSE06-D3(BJ)": 7.06}, "band_edges_from_the_vacuum_eV": {"r²SCAN+rVV10": {"highest_filled": -10.82, "lowest_empty": -5.26}, "HSE06-D3(BJ)": {"highest_filled": -11.98, "lowest_empty": -4.92}}, "dipole_e_Å": 0.01, "positions_Å": "Zr25 15.18 11.83 17.91; F110 17.09 11.22 18.23; F116 15.98 12.85 16.23; F119 13.26 11.81 17.20; F124 15.23 10.32 16.52; F133 14.82 13.74 18.44; F143 14.66 11.03 19.52"}, {"state": "the surface with 2 hfac on its Zr atom and 2 F fewer", "formula": "Zr₃₂C₁₀H₂O₄F₁₃₈", "other_starts_relaxed_by_dft_lie_higher_by_eV": [0.19, 0.21, 0.38, 0.38], "bonded_neighbours_Å": {"Zr25": "F118 2.08, F142 2.10, F132 2.13, F115 2.14, F123 2.16, O159 2.14, O171 2.17, O185 2.21"}, "bonds_that_tie_it_to_the_surface_Å": {"Zr25": [2.08, 2.1, 2.13, 2.14, 2.16]}, "ligands'_bonds_to_metal_atoms_Å": ["hfac: O159–Zr25 2.14, O171–Zr25 2.17", "hfac: O173–Zr24 2.05, O185–Zr25 2.21"], "rise_from_its_starting_place_Å": 0.13, "bader_charges_e": {"Zr25": 2.89, "O159": -1.2, "O171": -1.21, "O173": -1.25, "O185": -1.22, "sum over the ligands": -1.3}, "gap_eV": {"r²SCAN+rVV10": 2.97, "HSE06-D3(BJ)": 3.79}, "dipole_e_Å": 0.78}, {"state": "the surface with 3 hfac on its Zr atom and 3 F fewer", "formula": "Zr₃₂C₁₅H₃O₆F₁₄₃", "other_starts_relaxed_by_dft_lie_higher_by_eV": [0.63, 0.69, 0.76, 0.81, 0.83, 0.83, 0.84], "bonded_neighbours_Å": {"Zr30": "F143 2.09, F132 2.09, F140 2.12, F137 2.15, F109 2.16, O172 2.11, O158 2.18, O186 2.23"}, "bonds_that_tie_it_to_the_surface_Å": {"Zr30": [2.09, 2.09, 2.12, 2.15, 2.16]}, "ligands'_bonds_to_metal_atoms_Å": ["hfac: O158–Zr30 2.18, O170–Zr24 2.09", "hfac: O172–Zr30 2.11, O184–Zr21 2.13", "hfac: O186–Zr30 2.23, O198–Zr29 2.04"], "rise_from_its_starting_place_Å": 0.18, "bader_charges_e": {"Zr30": 2.93, "O158": -1.24, "O170": -1.24, "O172": -1.24, "O184": -1.24, "O186": -1.23, "O198": -1.24, "sum over the ligands": -2.02}, "gap_eV": {"r²SCAN+rVV10": 2.96, "HSE06-D3(BJ)": 3.79}, "band_edges_from_the_vacuum_eV": {"r²SCAN+rVV10": {"highest_filled": -7.61, "lowest_empty": -4.65}, "HSE06-D3(BJ)": {"highest_filled": -8.13, "lowest_empty": -4.34}}, "dipole_e_Å": 0.89, "positions_Å": "Zr21 13.94 15.71 17.97; Zr24 18.69 9.69 17.89; Zr29 11.19 11.19 17.05; Zr30 15.15 11.83 18.09; F109 15.97 12.89 16.38; F132 13.23 11.41 17.38; F137 15.24 10.40 16.48; F140 14.11 13.66 17.80; F143 17.10 11.06 18.00; O158 15.00 10.02 19.27; C159 14.85 9.26 20.27; C160 13.48 9.28 20.99; F161 13.18 8.12 21.57; F162 12.50 9.62 20.17; F163 13.56 10.20 21.98; C164 15.80 8.46 20.89; C165 17.14 8.49 20.55; C166 18.15 7.76 21.46; F167 17.69 6.56 21.83; F168 18.33 8.50 22.57; F169 19.32 7.61 20.86; O170 17.60 9.14 19.59; H171 15.49 7.85 21.73; O172 16.41 13.18 19.11; C173 17.21 13.56 20.01; C174 17.79 12.43 20.88; F175 16.77 11.66 21.32; F176 18.62 11.63 20.20; F177 18.46 12.88 21.94; C178 17.45 14.87 20.38; C179 16.57 15.87 19.97; C180 16.40 17.08 20.91; F181 17.30 18.02 20.64; F182 15.17 17.58 20.79; F183 16.57 16.71 22.19; O184 15.82 15.83 18.96; H185 18.10 15.06 21.21; O186 13.97 12.32 19.91; C187 13.26 12.78 20.83; C188 13.96 13.51 22.00; F189 15.12 14.05 21.64; F190 13.19 14.47 22.51; F191 14.22 12.63 22.99; C192 11.90 12.55 21.08; C193 11.04 11.82 20.29; C194 9.78 11.23 20.94; F195 8.70 11.85 20.48; F196 9.80 11.38 22.27; F197 9.71 9.93 20.66; O198 11.19 11.54 19.05; H199 11.54 12.82 22.06"}, {"state": "Hhfac", "formula": "C₅H₂O₂F₆", "bonded_neighbours_Å": {"H1": "O14 1.01"}, "bader_charges_e": {"H1": 0.65, "O14": -1.16}}, {"state": "HF", "formula": "HF", "bonded_neighbours_Å": {"H1": "F2 0.92"}, "bader_charges_e": {"H1": 0.72, "F2": -0.72}}, {"state": "the surface without its Zr atom and 4 F", "formula": "Zr₃₁F₁₂₄", "other_starts_relaxed_by_dft_lie_higher_by_eV": [0.0, 0.06, 0.11, 0.2], "bonded_neighbours_Å": {"F121": "Zr27 1.91", "F129": "Zr24 1.89", "F109": "Zr21 1.89", "Zr24": "F139 1.89, F129 1.89, F114 2.02, F115 2.12, F140 2.15, F120 2.17", "Zr21": "F109 1.89, F137 1.89, F138 2.05, F110 2.08, F112 2.13, F124 2.15", "Zr23": "F144 1.86, F111 2.04, F113 2.07, F116 2.07, F132 2.08, F123 2.09", "Zr26": "F89 2.03, F69 2.04, F120 2.05, F91 2.05, F67 2.09, F131 2.10, F128 2.11", "F116": "Zr23 2.07, Zr7 2.21"}, "gap_eV": {"r²SCAN+rVV10": 5.34, "HSE06-D3(BJ)": 6.87}, "dipole_e_Å": -0.05, "positions_Å": "Zr21 18.72 9.60 18.00; Zr23 11.12 11.19 16.97; Zr24 13.94 15.61 17.89; Zr26 16.74 14.57 15.05; F109 17.22 10.01 19.06; F116 12.07 10.85 15.17; F121 15.20 10.43 16.27; F129 13.27 13.93 18.42"}, {"state": "ZrF(hfac)₃", "formula": "ZrC₁₅H₃O₆F₁₉", "other_starts_relaxed_by_dft_lie_higher_by_eV": [0.1], "bonded_neighbours_Å": {"Zr1": "F2 1.90, O15 2.15, O43 2.15, O17 2.15, O29 2.20, O31 2.20, O3 2.20"}, "bader_charges_e": {"Zr1": 2.76, "F2": -0.67, "O3": -1.22, "O15": -1.2, "O17": -1.2, "O29": -1.22, "O31": -1.22, "O43": -1.2}, "homo_lumo_gap_eV": {"r²SCAN+rVV10": 3.24, "HSE06-D3(BJ)": 4.08}, "positions_Å": "Zr1 10.40 11.60 11.39; F2 9.70 13.21 12.12; O3 11.39 11.11 9.50; C4 10.95 10.79 8.36; C5 12.00 10.17 7.44; F6 12.50 9.07 8.01; F7 11.51 9.85 6.24; F8 13.01 11.03 7.26; C9 9.64 10.97 7.91; C10 8.71 11.60 8.73; C11 7.30 11.88 8.20; F12 7.13 11.44 6.95; F13 7.04 13.19 8.23; F14 6.40 11.26 8.98; O15 8.90 12.02 9.91; H16 9.37 10.67 6.91; O17 12.19 12.80 11.36; C18 13.42 12.52 11.26; C19 14.29 13.73 10.88; F20 15.59 13.41 10.81; F21 13.91 14.20 9.69; F22 14.14 14.70 11.78; C23 14.01 11.28 11.47; C24 13.22 10.21 11.88; C25 13.87 8.86 12.19; F26 13.35 7.91 11.40; F27 13.63 8.52 13.46; F28 15.20 8.87 12.01; O29 11.98 10.21 12.05; H30 15.07 11.17 11.37; O31 9.52 9.65 10.91; C32 9.31 8.62 11.60; C33 9.01 7.37 10.76; F34 10.03 7.13 9.92; F35 7.91 7.58 10.02; F36 8.81 6.28 11.50; C37 9.32 8.54 12.99; C38 9.52 9.69 13.74; C39 9.45 9.61 15.27; F40 8.51 10.43 15.73; F41 9.19 8.38 15.71; F42 10.63 10.00 15.79; O43 9.74 10.85 13.30; H44 9.12 7.60 13.48"}, {"state": "ZrF₄", "formula": "ZrF₄", "bonded_neighbours_Å": {"Zr1": "F5 1.90, F3 1.90, F2 1.90, F4 1.90"}, "bader_charges_e": {"Zr1": 2.75, "F5": -0.69}}]}, "notes_on_the_results": {"doubts": ["In the surface with 3 hfac on its Zr atom and 3 F fewer the ligands come within 2.7 Å of their periodic images, so its energy is that of a crowded layer."]}, "run_times": ["r²SCAN+rVV10 relaxation in our DFT code, with the learned potential PET-MAD choosing the steps, 24 runs (155 to 199 atoms): 52 to 1,314 s each on 16 vCPUs (AMD EPYC, Intel Xeon).", "r²SCAN+rVV10 single point in our DFT code, with a search for lower electronic states, 24 runs (155 to 199 atoms): 105 to 693 s each on 16 vCPUs (AMD EPYC, AMD EPYC 9755, Intel Xeon, Intel Xeon 6975P-C).", "search for low forms with the learned potential PET-MAD and D3(BJ), 5 runs (155 to 199 atoms): 2,077 to 4,576 s each on 16 vCPUs (AMD EPYC, Intel Xeon).", "search for low forms with the learned potential PET-MAD and D3(BJ), 5 runs (155 to 199 atoms): 2,904 to 4,148 s each on 32 vCPUs (AMD EPYC, Intel Xeon).", "rev-vdW-DF2 single point in our DFT code, with a search for lower electronic states, 5 runs (155 to 199 atoms): 51 to 129 s each on 16 vCPUs (AMD EPYC, Intel Xeon).", "RPBE single point in our DFT code, with a search for lower electronic states, 5 runs (155 to 199 atoms): 42 to 138 s each on 16 vCPUs (AMD EPYC, Intel Xeon).", "HSE06-D3(BJ) single point in our DFT code, with a search for lower electronic states, 2 runs (155 to 160 atoms): 21 to 23 s each on one H200.", "ωB97M-V single point in our DFT code, with a search for lower electronic states (160 atoms): 59 s on one H200.", "HSE06-D3(BJ) single point in our DFT code, with a search for lower electronic states, 2 runs (155 to 186 atoms): 22 to 27 s each on one H100.", "ωB97M-V single point in our DFT code, with a search for lower electronic states, 3 runs (155 to 186 atoms): 62 to 78 s each on one H100.", "HSE06-D3(BJ) single point in our DFT code, with a search for lower electronic states (199 atoms): 1,418 s on 16 vCPUs (Intel Xeon).", "a run of our DFT code that needed more memory (199 atoms): 1,746 s on 16 vCPUs (Intel Xeon).", "ωB97M-V single point in our DFT code, with a search for lower electronic states (199 atoms): 3,587 s on 32 vCPUs (AMD EPYC 9755).", "search for a molecule's low forms with the learned potential OrbMol-v2, 4 runs (2 to 44 atoms): 13 to 651 s each on 8 vCPUs (AMD EPYC, Intel Xeon).", "r²SCAN+rVV10 relaxation of a molecule in our DFT code, with the learned potential OrbMol-v2 choosing the steps, 5 runs (2 to 44 atoms): 12 to 122 s each on 16 vCPUs (AMD EPYC).", "r²SCAN+rVV10 single point of a molecule in our DFT code, with a search for lower electronic states, 3 runs (15 to 44 atoms): 29 to 102 s each on 16 vCPUs (AMD EPYC).", "rev-vdW-DF2 single point of a molecule in our DFT code, with a search for lower electronic states, 2 runs (15 to 44 atoms): 20 to 68 s each on 16 vCPUs (AMD EPYC).", "RPBE single point of a molecule in our DFT code, with a search for lower electronic states, 2 runs (15 to 44 atoms): 13 to 31 s each on 16 vCPUs (AMD EPYC).", "HSE06-D3(BJ) single point of a molecule in our DFT code, with a search for lower electronic states, 3 runs (5 to 44 atoms): 12 to 19 s each on one H200.", "ωB97M-V single point of a molecule in our DFT code, with a search for lower electronic states, 3 runs (5 to 44 atoms): 14 to 46 s each on one H200.", "r²SCAN+rVV10 single point of a molecule in our DFT code, with a search for lower electronic states, 2 runs (2 to 5 atoms): 32 to 44 s each on 8 vCPUs (AMD EPYC).", "rev-vdW-DF2 single point of a molecule in our DFT code, with a search for lower electronic states, 2 runs (2 to 5 atoms): 18 to 20 s each on 8 vCPUs (AMD EPYC).", "RPBE single point of a molecule in our DFT code, with a search for lower electronic states, 2 runs (2 to 5 atoms): 9 to 12 s each on 8 vCPUs (AMD EPYC).", "HSE06-D3(BJ) single point of a molecule in our DFT code, with a search for lower electronic states (2 atoms): 19 s on 8 vCPUs (AMD EPYC).", "ωB97M-V single point of a molecule in our DFT code, with a search for lower electronic states (2 atoms): 66 s on 8 vCPUs (AMD EPYC).", "r²SCAN+rVV10 single point of the bulk crystal in our DFT code, with a search for lower electronic states (30 atoms): 18 s on 16 vCPUs (AMD EPYC).", "rev-vdW-DF2 single point of the bulk crystal in our DFT code, with a search for lower electronic states (30 atoms): 11 s on 16 vCPUs (AMD EPYC).", "RPBE single point of the bulk crystal in our DFT code, with a search for lower electronic states (30 atoms): 10 s on 16 vCPUs (AMD EPYC).", "HSE06-D3(BJ) single point of the bulk crystal in our DFT code, with a search for lower electronic states (30 atoms): 23 s on one H200.", "ωB97M-V single point of the bulk crystal in our DFT code, with a search for lower electronic states (30 atoms): 36 s on one H200."]}